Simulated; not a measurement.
{"material": "amorphous Ta₅₈Pb₃₁Al₁₁ oxide", "nominal_atomic_percent": {"Al": 3.76, "O": 65.81, "Pb": 10.6, "Ta": 19.83}, "how_its_cells_were_made": "The learned potential PET-MAD-S 1.6 cooled 6 melts of about 102 atoms (starting temperature 4300 to 4500 K) at 95 to 99 K/ps, with its pressure corrected to DFT's, to 45% of their starting temperature, and then to 300 K in a few ps. VASP, in r²SCAN+rVV10 without spin, then relaxed each glass's atoms and volume at 0 K. Springs kept the hot anions from pairing. So fast a quench leaves more disorder than a real glass has, and the composition may really crystallise or unmix.", "cell": "Number 6 of 6. One cell's values scatter about the glass's.", "atoms_in_the_cell": {"Al": 4, "O": 67, "Pb": 11, "Ta": 20}, "structure": {"method": "A learned potential's quench, last relaxed in r²SCAN+rVV10 by our DFT code.", "cubic_cell_side_angstrom": 11.38, "positions_angstrom": {"Al": [[7.26, 10.02, 9.33], [4.76, 10.32, 10.97], [0.44, 4.74, 3.95], [7.47, 7.88, 4.82]], "O": [[9.24, 3.37, 9.15], [1.72, 9.11, 5.9], [4.12, 11.32, 9.68], [2.54, 4.21, 1.85], [5.05, 11.37, 0.97], [10.56, 7.22, 9.53], [5.32, 1.21, 6.19], [9.07, 7.43, 4.13], [4.59, 4.8, 3.96], [1.38, 1.31, 7.51], [3.08, 2.37, 5.47], [3.22, 7.65, 3.63], [8.62, 7.79, 0.46], [4.84, 8.89, 2.28], [11.2, 0.85, 2.85], [8.01, 0.16, 10.0], [6.32, 10.88, 8.03], [10.37, 4.85, 5.05], [4.66, 2.51, 0.3], [1.77, 9.84, 2.21], [4.17, 10.26, 4.61], [6.96, 8.28, 8.36], [5.61, 5.79, 7.3], [5.88, 2.19, 8.96], [4.06, 7.6, 5.85], [9.87, 5.13, 11.31], [9.82, 5.72, 7.5], [6.17, 8.74, 5.94], [9.31, 10.49, 2.34], [7.88, 5.69, 1.92], [1.98, 0.38, 4.78], [5.07, 5.83, 1.72], [3.4, 9.23, 11.32], [9.87, 1.47, 0.31], [1.02, 1.94, 9.97], [1.2, 10.12, 8.68], [2.03, 5.52, 4.28], [10.48, 2.35, 5.78], [2.52, 6.87, 1.3], [7.66, 4.62, 4.5], [0.47, 4.55, 9.16], [4.14, 7.79, 8.73], [8.05, 7.04, 6.36], [8.95, 2.28, 3.38], [3.44, 11.18, 7.01], [8.92, 9.16, 9.36], [6.21, 3.33, 2.36], [0.25, 7.22, 4.79], [10.88, 5.24, 2.54], [1.97, 6.46, 7.04], [3.56, 2.33, 8.47], [6.19, 6.89, 4.03], [6.18, 9.44, 10.58], [0.92, 3.05, 3.96], [6.89, 9.32, 3.84], [10.91, 10.16, 11.0], [1.3, 3.59, 6.79], [2.96, 4.33, 9.64], [11.03, 7.53, 0.95], [10.21, 8.16, 6.94], [7.86, 2.41, 6.1], [11.37, 11.34, 6.07], [5.82, 0.81, 3.79], [8.2, 6.1, 9.34], [5.79, 4.66, 9.99], [3.72, 1.57, 2.94], [7.41, 1.0, 1.63]], "Pb": [[2.19, 6.7, 9.35], [7.21, 9.78, 1.64], [6.42, 6.78, 10.99], [1.74, 11.1, 10.7], [1.7, 2.1, 1.94], [7.15, 4.12, 7.86], [0.07, 10.15, 3.8], [3.64, 4.43, 6.07], [10.16, 0.46, 9.43], [7.25, 0.15, 5.53], [7.74, 2.19, 10.87]], "Ta": [[8.81, 7.54, 8.17], [10.16, 8.47, 10.91], [6.4, 5.09, 3.12], [10.01, 6.73, 5.62], [4.58, 3.29, 10.01], [4.84, 0.67, 8.06], [9.01, 3.24, 4.95], [9.7, 6.15, 1.45], [0.95, 1.94, 5.64], [2.1, 7.32, 5.44], [3.36, 5.61, 2.59], [5.37, 7.58, 7.39], [9.5, 0.92, 2.05], [4.98, 8.64, 4.27], [5.53, 1.53, 2.0], [1.54, 10.71, 6.98], [3.96, 0.84, 4.75], [1.68, 3.01, 8.64], [3.04, 8.64, 1.7], [10.06, 4.99, 9.33]]}}, "density": {"method": "The volume that VASP's r²SCAN+rVV10 gave after the learned potential's quench.", "known_error": "It was 4% from the measured density (root mean square) in 45 oxide glasses and dense films.", "g_per_cm3": 7.97}, "thermal_conductivity": {"method": "Calculated by the harmonic theory of Allen and Feldman, in r²SCAN+rVV10 without spin, by our plane-wave PAW DFT code. That relaxed the cell's atoms again at its volume, to 0.003 eV/Å, and found its force constants by perturbation theory, at 500 eV and Γ. They were interpolated to 4×4×4 wavevectors, with the long-ranged forces of the Born charges. A mode's diffusivity sums its couplings to the others by the heat flux, and we gave that sum's delta function a Gaussian's standard deviation of 0.97 meV, which is four spacings of the lower half of the modes. The modes have Bose–Einstein statistics, and the structure is frozen at every temperature. Anharmonicity, the long free paths of sound waves, any electrons' heat and a film's interfaces are left out.", "known_error": "It usually reads low, and it failed its check on films. For about 55 bulk oxide glasses at room temperature, it gave a median 0.8 of the measured value, and 0.65 to 1.1 for eight in ten. About a quarter of those were measured as diffusivities, which we multiplied by our own heat capacities. For 19 oxide and nitride films the median was 0.8 too, but that range was 0.5 to 1.6, and it predicted the changes between one laboratory's films no better than assuming none. In–Zn and In–Ga–Zn oxides read 0.45 to 0.75, and no oxide of Hf or Zr could be checked. Other temperatures are nearly unchecked, and the cold values can be much lower still, as Si₃N₄'s was at 100 K.", "at_300_k_w_per_m_k": 0.553, "along_x_y_and_z_at_300_k_w_per_m_k": [0.558, 0.557, 0.544], "by_temperature_w_per_m_k": {"100 K": 0.287, "150 K": 0.385, "200 K": 0.459, "250 K": 0.513, "300 K": 0.553, "400 K": 0.605, "500 K": 0.634, "600 K": 0.653}}, "dielectric_response": {"method": "Perturbation theory in r²SCAN+rVV10 by our DFT code, on a shifted 2×2×2 mesh, with the ions' part from the harmonic modes at Γ. One soft mode can dominate that part in a cell.", "known_error": "These weren't themselves checked against measurements. In 356 oxide cells both constants were a median 2% above those of a method in VASP, whose static constant erred by about 25% against measured oxides. That one was 1.6 to 1.8 times too high for five of nine films with much La or Zr, and only 0.4 to 0.6 of the four highest measured constants, those of Nb₂O₅, SrTa₂O₆, LaLuO₃ and a bismuth borate.", "electronic_dielectric_constant": 4.44, "static_dielectric_constant": 21.1, "mean_born_charges_e": {"Al": 3.19, "O": -2.44, "Pb": 3.29, "Ta": 5.74}}, "run_times": ["r²SCAN+rVV10 relaxation, perturbation theory with a field and Allen–Feldman sums in our DFT code (102 atoms): 523 s on 16 vCPUs (AMD EPYC)."]}